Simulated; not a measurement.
{"formula": "Cu3MnSe2S2", "space_group": "Cmm2", "property": "altermagnetism and spin splitting", "method": {"name": "r²SCAN", "program": "dft", "known_error": "Its classing of a given order agreed with a second analysis for all 137 antiferromagnets in our tests, so it is as sure as the calculated order and structure."}, "notes": ["The remaining notes are on the crystal's structure and ground state.", "r²SCAN can choose the wrong magnetic order, or give one to a crystal that really has none."], "caution": "The crystal's structure or ground state is in some doubt; see the notes after the results.", "values": {"is_altermagnet": false, "largest_spin_moment_within_a_sphere_μB": 2.59}, "structure": {"cell": {"a": 7.626, "b": 7.935, "c": 5.511}, "sites": [["Cu", "2a", 0, 0, 0], ["Cu", "4c", 0.25, 0.25, 0.4804], ["Mn", "2a", 0, 0, 0.4924], ["Se", "4d", 0.2503, 0, 0.7342], ["S", "4e", 0, 0.2244, 0.2602]], "relaxed_in": "r²SCAN", "starting_structure": "a calculated one, made by putting other elements into a structure from the Materials Project or the Crystallography Open Database and relaxing it with the learned potential PET-OMat"}, "ground_state": {"method": "r²SCAN", "program": "dft", "energy_above_hull_meV_per_atom": 45, "magnetic_order": "antiferromagnetic"}, "notes_on_the_results": {"notes": ["In the calculated order, spins are opposed in 1/3 of the Mn–Mn pairs at 5.51 Å and in all at 7.63 Å. The real crystal's pattern can be another.", "It isn't an altermagnet, since a translation takes one spin's atoms to the other's, which makes the two spins' bands the same at every k-point. None of the orders that were searched is one.", "The remaining notes are on the crystal's structure and ground state.", "In its magnetic order, a distortion strains the crystal by up to 0.2%, which is averaged out in the structure that is given.", "Calculated moments can open a gap as narrow as this crystal's in one that is really a metal, as r²SCAN's do in TaSe₂, though a real gap may also be wider."]}}